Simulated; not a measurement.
{"formula": "PbTe", "space_group": "Fm-3m", "property": "barrier to an ion's migration", "of": {"ion": "Te", "charge": -2, "mechanism": "vacancy", "path": "the easiest"}, "method": {"name": "r²SCAN+rVV10 in a supercell, on paths from nudged elastic bands in the learned potential PET-MAD", "program": "The DFT code, with UPET 0.3.1 and ASE 3.30 for the paths", "known_error": "For doubly charged ions in crystals without moments we have compared only four barriers with measurements, which plain r²SCAN missed by 0.1 to 0.3 eV, three of them too low."}, "notes": ["The barrier is the least energy, above the lowest form of one isolated vacancy, at which the hops that were found join into an endless path. The energy to make the vacancy, its binding to other defects, and zero-point motion are left out.", "The potential's own values come from structures that the learned potential PET-MAD relaxed and DFT didn't. The potential was trained on r²SCAN, and has no notion of charge.", "The search follows a limited number of forms and hops, and can miss a lower path.", "Fixed settings of the search for hops, unless a run says otherwise: BFGS relaxes the defect's forms to 0.015 eV/Å or for 150 steps, whichever comes first. A band starts with 5 to 9 images between its ends, and has springs of 1 eV/Å² and the improved tangent. FIRE moves it to 0.3 eV/Å or for 25 steps, and then, with its top image climbing and looser limits for the others, to 0.04 eV/Å or for 80 steps. A band that passes a resting place is split there. A top image that hasn't settled is then moved on its own, by BFGS. A hop is given up if its ends relax to other places, if over 0.12 eV/Å is left on its top image, or if an atom jumps over 2.2 Å between images. In a larger cell BFGS relaxes each form and saddle to 0.01 eV/Å or for 110 steps, with a saddle kept from moving along its band. Any band still running 120 minutes into the search is stopped, and so is any relaxation at 180 minutes.", "Fixed settings of DFT's correction of a hop: it takes up to 10 quasi-Newton steps, which start from the potential's force constants and move no atom over 0.2 Å. They end once the next is predicted to change the energy by under 0.02 eV, or 0.06 after the last that is allowed, and that change is added. A saddle whose first forces reach 0.15 eV/Å (rms) is also tested by a step off it.", "The values leave out spin–orbit coupling.", "The remaining notes are on the crystal's structure and ground state.", "The ground state's two gaps alone don't show whether spin–orbit coupling has inverted the bands.", "Without spin–orbit coupling, the gap in r²SCAN+rVV10 of a compound of Pb, Bi or Po can be far wider than the real one, as it is in PbTe and Bi₂Te₃.", "With spin–orbit coupling a gap in r²SCAN+rVV10 is usually too narrow, unless the bands are inverted, so it needn't be nearer the real one than the gap without."], "caution": "Some of these results are doubtful; see the notes after them.", "structure": {"cell": {"a": 6.492}, "sites": [["Pb", "4a", 0, 0, 0], ["Te", "4b", 0.5, 0.5, 0.5]], "relaxed_in": "r²SCAN+rVV10", "starting_structure": "a measured one from the Crystallography Open Database"}, "values": {"barrier_eV": 1.62, "path_crosses_the_crystal": "in all three directions", "hops_calculated_in_DFT": [{"between": "two Te sites", "length_Å": 4.59, "direction": "along ⟨110⟩", "saddle_above_the_lowest_form_eV": 1.62}], "neighbours_of_the_moving_ion": {"at_the_limiting_saddle": "4 Pb at 3.00 to 3.28 Å and 4 Te at 3.93 to 4.30 Å", "nearest_other_atom_there": "Pb at 4.18 Å", "nearest_Pb_there_had_they_not_moved": "2.31 to 3.73 Å", "nearest_Pb_when_it_is_on_its_lattice_site": "6 at 3.25 Å"}, "by_the_learned_potential_alone": {"barrier_without_size_correction_eV": 1.42, "energies_along_the_limiting_hop_without_size_correction_eV": [0.0, 0.11, 0.45, 0.9, 1.29, 1.42, 1.29, 0.93, 0.48, 0.12, 0.0], "limiting_hop_bows_by_Å": 0.2}}, "ground_state": {"method": "r²SCAN+rVV10", "program": "dft", "energy_above_hull_meV_per_atom": 0, "magnetic_order": "none"}, "notes_on_the_results": {"notes": ["The supercell has 54 atoms and repeats every 13.8 Å, with the crystal's lattice held. The vacancy is made by removing Te²⁻, against a uniform background charge, so no polaron goes with it.", "The barrier isn't corrected for the strain between the defect and its periodic copies, which is often worth 0.1 eV. The potential's correction, from a cell of 324 atoms (23.9 Å), wasn't applied, since its energies, on structures that it relaxed and DFT didn't, shift there against each other by up to 0.25 eV, which for an anion's vacancy may come from a change of its charge in the potential, and not from strain. By a sum over point charges, the charge's interaction with its copies makes the barrier too high by about 0.7 eV divided by the static permittivity, which wasn't calculated.", "On the potential's vacancy and saddle, r²SCAN+rVV10 found forces of 0.13 eV/Å (rms). Relaxing them in r²SCAN+rVV10 moved atoms by up to 0.25 Å. That took 2 steps for the vacancy and 2 steps for the saddle.", "The saddle that limits the potential's easiest path in the larger cell lies there at 1.68 eV, against 1.42 eV in the supercell, so the cell's size may matter more than usual. To the potential this lattice is squeezed, with a mean pressure of 1.1 GPa, which can shift its own values.", "In the supercell the potential has 1.42 eV for the saddle that limits its own easiest path, and on the same structures, with no atom moved, a second potential, PET-OMat, has 1.20 eV."]}, "run_times": {"this_property": ["The learned potential PET-MAD, relaxations and nudged elastic bands for a vacancy's hops (53 atoms, at least 1 path, minima and saddles relaxed again with 323 atoms): 87 s on 16 vCPUs (AMD EPYC).", "The learned potential PET-MAD, finite-difference Hessian to precondition DFT's steps, 2 runs (53 atoms): 27 s each on 4 vCPUs (AMD EPYC).", "r²SCAN+rVV10 single point, 6 runs (53 atoms, 1 k-point, charged cell): 47 to 99 s each on 16 vCPUs, summing to 8.3 min.", "Together these used 2.7 vCPU-hours."]}}